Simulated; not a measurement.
{"formula": "K2TbDyS4", "space_group": "P2/m", "property": "effective masses", "method": {"name": "r²SCAN+rVV10 without spin–orbit coupling or phonons, as the bare bands' conductivity masses, averaged over each edge's carriers at 300 K", "program": "Our DFT code and BoltzTraP2 26.3.1", "known_error": "We have no test with 4f electrons in the core, and in our tests against HSE06 with spin–orbit coupling, r²SCAN's mean masses were 8% off for the electrons of 12 semiconductors and 13% off for the holes of nine, which were mostly too light."}, "notes": ["A carrier's mass is the harmonic mean over directions.", "The distance to the next band is the least at one k-point, among the states within 0.1 eV of the edge.", "Real 4f levels, which are left out, can lie within the gap, and then take the place of a band edge.", "Spin–orbit coupling splits a degenerate valence top, and can make the holes' density-of-states mass lighter.", "Coordinates of k are in the reciprocal axes of the conventional cell.", "The remaining notes are on the crystal's structure and ground state.", "Tb and Dy are calculated as trivalent, with their 4f electrons held in the core, so those moments and levels are left out. Their PAW files are pslibrary's, regenerated with an added f projector that was set by agreement with VASP.", "The gap in r²SCAN+rVV10 is usually too narrow, but the 4f levels that are left out, above all Pr's and Tb's, can really lie inside a wide gap, and make the real one narrower still."], "values": {"electron_mass_mₑ": 0.55, "electron_masses_by_direction_mₑ": {"along b": 0.49, "at 3° from a": 0.5, "at 3° from the normal to the ab plane": 0.72}, "electron_density_of_states_mass_mₑ": 1.3, "effective_density_of_conduction_states_at_300_K_per_cm3": 3.6e+19, "conduction_bottom_at": "zone-boundary point k = (0.5, 0.5, −0.5)", "distance_to_the_next_conduction_band_eV": 0.0, "hole_mass_mₑ": 0.84, "hole_masses_by_direction_mₑ": {"along a": 0.61, "along b": 0.61, "normal to the ab plane": 3.6}, "hole_density_of_states_mass_mₑ": 1.6, "effective_density_of_valence_states_at_300_K_per_cm3": 5.3e+19, "valence_top_at": "Γ", "distance_to_the_next_valence_band_eV": 0.0}, "structure": {"cell": {"a": 6.974, "b": 4.026, "c": 7.631, "beta": 107.74}, "sites": [["K", "1a", 0, 0, 0], ["K", "1e", 0.5, 0.5, 0], ["Tb", "1f", 0, 0.5, 0.5], ["Dy", "1g", 0.5, 0, 0.5], ["S", "2m", 0.2361, 0, 0.7049], ["S", "2n", 0.2663, 0.5, 0.2956]], "relaxed_in": "r²SCAN+rVV10", "starting_structure": "a calculated one from the Alexandria database"}, "ground_state": {"method": "r²SCAN+rVV10", "program": "our DFT code", "energy_above_hull_meV_per_atom": 0, "magnetic_order_without_4f_moments": "none"}, "notes_on_the_results": {"notes": ["The conduction band comes within 0.02 eV of its bottom at Γ too.", "Two bands meet at the valence top, to within 5 meV."]}, "run_times": {"this_property": ["Our DFT code, r²SCAN+rVV10 single point with band energies (8 atoms, 50 k-points, bands at 78 k-points): 14 s on 4 vCPUs (Intel Xeon).", "Our DFT code, r²SCAN+rVV10 single point with band energies, 4 runs (8 atoms, 50 k-points): from 6 s (bands at 258 k-points) to 11 s (bands at 289 k-points) on 16 vCPUs (Intel Xeon), summing to 37 s.", "BoltzTraP2, band interpolation and Boltzmann transport (8 atoms, 6 bands, 593 irreducible k-points): 10 s on 4 vCPUs (AMD EPYC).", "Together these used 11 vCPU-minutes."]}}